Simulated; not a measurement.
{"formula": "K3ScNb2O8", "space_group": "P-3m1", "property": "refractive index and optical absorption", "method": {"name": "r²SCAN by independent particles, moved to HSE06's gap, without excitons, local fields, phonons or spin–orbit coupling", "program": "dft", "known_error": "In our tests on 54 crystals with direct gaps over 1.2 eV, it missed the refractive index measured below the gap by 3% on average, while Abbe numbers were about a quarter too high, and absorption near the edge was often only half the measured."}, "notes": ["The onsets share the error of HSE06's gap. In our tests on 35 oxides of early transition metals to which it gave over 4 eV, HSE06's gap was always wider than the measured one, mostly an edge of absorption, by 1.0 eV on average.", "The remaining notes are on the crystal's structure and ground state.", "In a wide-gap oxide of Ti, V, Nb, Ta, Mo or W, the gap in r²SCAN is typically 0 to 15% below the measured edge of absorption, by our tests."], "values": {"refractive_index_at_long_wavelengths": 1.82, "electronic_permittivity": 3.29, "refractive_index_at_589_nm": 1.85, "refractive_index_at_589_nm_by_polarisation": {"across c": 1.82, "along c": 1.9}, "birefringence_at_long_wavelengths": 0.074, "birefringence_at_589_nm": 0.078, "abbe_number": 38, "onset_of_direct_absorption_at_1_per_μm_eV": 5.7, "onset_above_band_gap_eV": 0.12, "onset_of_direct_absorption_at_10_per_μm_eV": 6.12, "direct_absorption_at_589_nm_per_μm": 0, "efficiency_of_an_ideal_solar_cell_0.5_μm_thick_by_direct_absorption_percent": 0.0}, "structure": {"cell": {"a": 5.929, "c": 7.502}, "sites": [["K", "1a", 0, 0, 0], ["K", "2d", "1/3", "2/3", 0.3352], ["Sc", "1b", 0, 0, 0.5], ["Nb", "2d", "1/3", "2/3", 0.7641], ["O", "2d", "1/3", "2/3", 1.0029], ["O", "6i", 0.1649, 0.8351, 0.6694]], "relaxed_in": "r²SCAN", "starting_structure": "a calculated one from the Alexandria database"}, "ground_state": {"method": "r²SCAN", "program": "dft", "energy_above_hull_meV_per_atom": 40, "magnetic_order": "none"}, "notes_on_the_results": {"notes": ["Every transition is moved up by 1.15 eV, which makes the least direct gap 5.69 eV, as in HSE06. The band gap in HSE06 is 5.58 eV, and without phonons nothing is absorbed between the two.", "The transition across r²SCAN's least direct gap, at Γ, is weak: its Kane energy 2|p|²/m is 0.68 eV, as a mean over polarisations (0.12 across c and 1.8 along c). Several states lie at each end, and the Kane energy is summed over those at one end. The first transition at that point whose mean Kane energy is 1 eV or more lies 0.37 eV higher.", "Some polarisation reaches 1 per μm at 5.69 eV, and at 5.80 eV all of them do, a spread of 0.11 eV. By axis, it is first reached at 5.80 eV across c and 5.69 eV along c.", "Up to 13 eV, the mean ε₂, smoothed by 0.1 eV, has peaks of 5.3 at 7.2 eV, 4.0 at 8.1 eV, 4.0 at 8.7 eV and 4.3 at 10.5 eV."]}, "run_times": {"this_property": ["HSE06 single point with band energies (14 atoms, 36 k-points, bands at 3 k-points): 51 s on 16 vCPUs (Intel Xeon).", "r²SCAN single point with independent-particle optics (14 atoms, 100 k-points, 118 bands, k·p interpolation between the k-points): 55 s on 4 vCPUs (Intel Xeon).", "r²SCAN single point with independent-particle optics (14 atoms, 100 k-points, 1 k-point for the optics, 44 empty bands): 19 s on 4 vCPUs (Intel Xeon).", "Together these used 19 vCPU-minutes."]}}